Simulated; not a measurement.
{"formula": "MgGa2SnAs4", "space_group": "I-42m", "property": "point defect", "of": {"defect": "C on As's site"}, "method": {"name": "DD-RSH-CAM supercell at one k-point, with the atoms held where r²SCAN+rVV10 left them after a search in PBEsol, and corrected for its size", "program": "VASP 6.6.1, with our DFT code for the band gap and the permittivities, and pydefect 0.10.1 for the correction", "known_error": "Four deep acceptors' levels were 0.4 to 1.2 eV deeper than measured."}, "notes": ["Charges from +1 to −1 were calculated, in a supercell of 48 atoms whose images lie 10.9 Å apart. There, at one mean-value k-point, away from Γ, VASP relaxed ten defect structures with PBEsol, and then, with r²SCAN+rVV10, the best at each charge that the defect held. A relaxation stops, often at its first step in the second functional, once it is predicted to gain under 4 meV more in the first or 8 meV in the second, and that gain is counted. One that runs out of steps may have up to 50 meV left. The size correction (after Kumagai and Oba) uses a static permittivity of 13.2 to 13.4 by axis.", "Only the nearest neighbours are listed, so longer bonds may be left out.", "A shallow level's depth isn't the hybrid's own, since the model takes its mass and permittivity from the study in r²SCAN.", "The remaining notes are on the crystal's structure and ground state.", "With spin–orbit coupling a gap in r²SCAN+rVV10 is usually too narrow, so it needn't be nearer the real one than the gap without."], "caution": "Some of these results are doubtful; see the notes after them.", "structure": {"cell": {"a": 5.819, "c": 11.735}, "sites": [["Mg", "2a", 0, 0, 0], ["Ga", "4d", 0, 0.5, 0.25], ["Sn", "2b", 0, 0, 0.5], ["As", "8i", 0.2471, 0.2471, 0.1333]], "relaxed_in": "r²SCAN+rVV10", "starting_structure": "a calculated one from the Alexandria database"}, "values": {"host_band_gap_eV": 1.32, "stable_charges": [0, -1], "transition_levels": [{"charges": "0/-1", "above_valence_band_eV": 0.03, "below_conduction_band_eV": 1.29, "kind": "shallow acceptor"}]}, "ground_state": {"method": "r²SCAN+rVV10", "program": "our DFT code", "energy_above_hull_meV_per_atom": 24, "magnetic_order": "none"}, "notes_on_the_results": {"notes": ["VASP then ran DD-RSH-CAM on two of the defect's structures and on the perfect cell, with the atoms held. Those are the states that were stable in r²SCAN or might become so, and the hybrid hasn't tested any other charge. The valence-band top is the perfect cell's highest level, moved by r²SCAN's step from its k-point to the true top, and the gap of 1.3 eV is DD-RSH-CAM's by our DFT code. These values leave out spin–orbit coupling, which narrows the ground state's gap by 0.10 eV. DD-RSH-CAM's share of exact exchange falls from 100% at short range to 9% at long range, which is the inverse of the crystal's electronic permittivity, and is half way between at 0.4 Å.", "As the Fermi level rises through the gap, the defect's charge goes from 0 to −1. (0/−1) is shallow: no deeper state of its hole was found, and a hydrogen-like model with a calculated band mass of 0.36 free-electron masses binds it by roughly 0.028 eV. No positive state was found to be stable in the gap.", "Counting from the valence-band top, the study from r²SCAN+rVV10's energies, in HSE06's gap of 1.2 eV, has (0/−1) shallow, about 0.028 eV from the valence-band top by a hydrogen-like model.", "At a charge of −1, it has 2 Ga at 2.03 Å, 1 Mg at 2.18 Å and 1 Sn at 2.18 Å, where As had 2 Ga at 2.47 Å, 1 Mg at 2.57 Å and 1 Sn at 2.60 Å.", "In DD-RSH-CAM some of the charge is in a band at a charge of 0, so that state is left out.", "These further numbers aren't settled. A state at a charge of 0 isn't counted, since some of the charge is in a band. If it is counted, then by DD-RSH-CAM's own states, at 0 and −1, (0/−1) lies 0.01 eV above the valence-band top. The energy of so spread a hole depends on the cell. At its one k-point, the perfect crystal's highest filled level lies 0.37 eV below the valence-band top, and the hole gains up to 0.16 eV by exchange with itself.", "The remaining notes are on the crystal's structure and ground state.", "At its size, the gap in r²SCAN+rVV10 is typically 20 to 40% too narrow, by our tests, and can be under half the real one."]}, "run_times": {"this_property": ["Our DFT code, r²SCAN DFPT permittivity and Born charges with their ground state (8 atoms, 147 k-points, further k-points of its own for the field's response): 46 s on 16 vCPUs (AMD EPYC).", "Our DFT code, RPA@r²SCAN dielectric matrix at one q-point with its ground state (8 atoms, 4 k-points, 829 empty bands, 150 eV screening cutoff): 29 s on 16 vCPUs (AMD EPYC).", "Our DFT code, DD-RSH-CAM single point (8 atoms, 75 k-points): 70 s on 16 vCPUs (Intel Xeon).", "Our DFT code, DD-RSH-CAM's screened stand-in single point with band energies (8 atoms, 75 k-points, bands at 1 k-point): 42 s on 16 vCPUs (Intel Xeon).", "Our DFT code, r²SCAN single point, 2 runs (8 atoms): 5 s (75 k-points) and 13 s (200 k-points) on 4 vCPUs (Intel Xeon).", "Our DFT code, r²SCAN single point with band energies, 3 runs (8 atoms): from 6 s (5×5×5 k-mesh, bands at 4 k-points) to 12 s (147 k-points, bands at 70 k-points) on 4 vCPUs, summing to 28 s.", "Our DFT code, HSE06 single point with band energies (8 atoms, 75 k-points, bands at 1 k-point): 58 s on 16 vCPUs (Intel Xeon).", "Our DFT code, r²SCAN DFPT Γ-point phonons, permittivity and Born charges with their ground state (8 atoms, 147 k-points, further k-points of its own for the field's response): 62 s on 16 vCPUs (AMD EPYC).", "pydefect, finite-size charge corrections, 10 runs: 2 to 3 s each on 4 vCPUs (Intel Xeon), summing to 22 s.", "Its runs, timed or not, include those on the perfect crystal, and the semilocal search for the defect's structures."]}}